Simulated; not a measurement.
{"formula": "NiV2O6", "space_group": "C2/c", "property": "magnetic ground state among collinear orders", "method": {"name": "r²SCAN+U (U = 2.4 eV on Ni and 1 eV on V)", "program": "dft", "known_error": "On oxides and halides with a U in our tests, it told rightly whether a magnet has a net moment or is an antiferromagnet in 158 of 184, missed measured ordered moments by 0.3 μB on average, and gave an order to 10 of 11 that really have none. Its competing phases and elements may have used one too. Put on one zero, their energies agreed within 0.13 meV per atom in nine of ten, but about one magnetic run in fifty ended in another state."}, "notes": ["The moments are spins alone, and a site's is that within a sphere whose radius is about 0.4 of its atom's shortest bond.", "A label such as O1 counts that element's sites, in the structure's order.", "In our tests on oxides of divalent Mn or Ni, the gap in r²SCAN with a U was mostly too narrow, by up to 1.8 eV."], "caution": "Some of these results are doubtful; see the notes after them.", "values": {"magnetic_order": "ferromagnetic", "kind_of_order_is_decided_in_this_method": false, "net_moment_μB_per_formula_unit": 2.0, "magnetisation_T": 0.2, "site_moments_μB": {"Ni": 1.7, "V": 0.05, "O1": 0.03}, "list_of_orders": [{"order": "parallel spins", "energy_meV_per_magnetic_atom": 0}, {"order": "spins opposed in none of the Ni–Ni pairs at 3.23 Å and half at 5.60 Å", "energy_meV_per_magnetic_atom": 0.5}, {"order": "spins opposed in half of the Ni–Ni pairs at 3.23 Å and half at 5.60 Å", "energy_meV_per_magnetic_atom": 0.7}, {"order": "spins opposed in 1/4 of the Ni–Ni pairs at 3.23 Å and half at 5.60 Å", "energy_meV_per_magnetic_atom": 1.1}, {"order": "spins opposed in all of the Ni–Ni pairs at 3.23 Å and all at 5.60 Å", "energy_meV_per_magnetic_atom": 1.5}]}, "structure": {"cell": {"a": 9.902, "b": 8.893, "c": 5.742, "beta": 110.99}, "sites": [["Ni", "4e", 0, 0.0833, 0.25], ["V", "8f", 0.2039, 0.4078, 0.2427], ["O", "8f", 0.1138, 0.0809, 0.6392], ["O", "8f", 0.1386, 0.4896, 0.9436], ["O", "8f", 0.1466, 0.2331, 0.2248]], "relaxed_in": "r²SCAN+U (U = 2.4 eV on Ni and 1 eV on V)", "starting_structure": "a calculated one from the Materials Project"}, "ground_state": {"method": "r²SCAN+U", "program": "dft", "energy_above_hull_meV_per_atom": 0}, "notes_on_the_results": {"notes": ["By their coarse meshes of k-points, the list's energies can be several meV off.", "The magnetic order is undecided, since the lowest states are too close to rank with confidence. One of them has opposed spins and no net moment, and the values are for another.", "This is the lowest state found from 12 collinear starts. The list's distances and energies, per Ni, are from rougher runs with fewer k-points, on the structure relaxed from parallel spins. With the full k-points, and relaxed only where that promised a gain, the best other state lies 0.5 meV per Ni higher. The gap depends on the order: in r²SCAN+U and on the same k-points, another state, with opposed spins and no net moment, has a gap that is 0.08 eV wider. The list leaves out further states, from +1.2 up."]}}